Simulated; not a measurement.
{"series": "Sc through openings in monolayer 1H-NbS₂", "what_changes": "the opening", "about": "These values are gathered from the members' own records, and the series may have further members that aren't given here. A pair of members is compared in the methods that have both. The methods disagree on it if two put it in opposite orders, each by more than any stated margin, and it's otherwise too close to tell if one is within that margin. Signs are counted likewise. A percentage is null where the mean size is within the margin. Agreement between methods doesn't show that they're right.", "quantities": [{"quantity": "the barrier for one neutral atom to pass through, from where it lands on the upper face (0 where it falls into the opening; a low one can hide a deep trap, as it leaves out the energy to get away), in eV", "methods_and_checks": ["Plane-wave PAW DFT in our DFT code, on a neutral, free-standing sheet. r²SCAN+rVV10 (in TaS₂ and NbS₂, rev-vdW-DF2) relaxed the minima and paths, which the learned potential PET-MAD-S 1.6 proposed, and the other functionals are single points at its structures. The barriers are unchecked, as we found no measured one for a metal's passage through a known opening. Against related measurements, mostly on supported sheets or bulk crystals, r²SCAN+rVV10 missed two of our marks. Taking a top under the free atom's energy plus 0.3 eV as passable, it gave 4 of 5 reported outcomes (3 of them inferred with DFT's help), but not the only one that was blocked, Au at bilayer silica. For K on graphene it gave a binding 46% (0.46 eV) stronger, and a height just over 7% lower, than those on graphite, against marks of 25% and 7%. It met our marks on 6 bond lengths in graphene's holes (1.2% off on average; 4 are EXAFS fits of N-doped carbon powders) and on adatoms' sites and magnetism (5 of 6 right, but not Co's site). The search can miss a lower path or minimum. A second one, with other random starts and twice the effort, moved 5 of 58 random cases' barriers by over 0.1 eV: one down by 0.4 eV (53%), and four up by 8 to 14%. Another learned potential led DFT to a barrier over 0.1 eV lower in 2 of 27 (by 4 to 5%), and to such a deeper minimum in 1 of 28 (by 7% of its binding). Cells about twice as large moved 10 barriers by 0.05 eV on average (1.5% of their mean, but 45% of the smallest), and their binding energies by up to 7%, though the cases that depend most on the k-mesh weren't among them. In 4 cases VASP, on the same structures, differed by up to 0.02 eV in the barrier (at most 8%) and up to 0.13 eV in the binding energy (29% of that one)."], "members": [{"member": "no defect", "rev-vdW-DF2": 3.77, "r²SCAN+rVV10": 4.04, "RPBE": 3.6}, {"member": "one S vacancy in the upper face", "rev-vdW-DF2": 2.49, "r²SCAN+rVV10": 2.62, "RPBE": 2.52}, {"member": "two S vacancies, one in each face and as close as they can be", "note": "A trap lies on the path, out of which the atom has to climb about 2.3 eV in rev-vdW-DF2, more than the barrier from above.", "rev-vdW-DF2": 1.79, "r²SCAN+rVV10": 1.75, "RPBE": 1.84}], "agreement": {"margin": 0.1, "all methods": {"on_each_member's_sign": {"agree": 3, "disagree": 0}, "on_each_pair's_order": {"agree": 3, "disagree": 0}}, "r²SCAN+rVV10 against rev-vdW-DF2": {"on_each_member's_sign": {"agree": 3, "disagree": 0}, "on_each_pair's_order": {"agree": 3, "disagree": 0}, "mean_difference": 0.12, "mean_absolute_difference_as_percent_of_the_mean_size": 5.5, "mean_absolute_difference_in_changes_between_members_as_percent_of_their_mean_size": 15.7}, "RPBE against rev-vdW-DF2": {"on_each_member's_sign": {"agree": 3, "disagree": 0}, "on_each_pair's_order": {"agree": 3, "disagree": 0}, "mean_difference": -0.03, "mean_absolute_difference_as_percent_of_the_mean_size": 3.1, "mean_absolute_difference_in_changes_between_members_as_percent_of_their_mean_size": 11.1}}}, {"quantity": "the atom's binding energy in the deepest minimum that was found at the opening with the sheet's atoms in their places, from the free atom (positive where it binds), in eV", "methods_and_checks": ["Plane-wave PAW DFT in our DFT code, on a neutral, free-standing sheet. r²SCAN+rVV10 (in TaS₂ and NbS₂, rev-vdW-DF2) relaxed the minima and paths, which the learned potential PET-MAD-S 1.6 proposed, and the other functionals are single points at its structures. The barriers are unchecked, as we found no measured one for a metal's passage through a known opening. Against related measurements, mostly on supported sheets or bulk crystals, r²SCAN+rVV10 missed two of our marks. Taking a top under the free atom's energy plus 0.3 eV as passable, it gave 4 of 5 reported outcomes (3 of them inferred with DFT's help), but not the only one that was blocked, Au at bilayer silica. For K on graphene it gave a binding 46% (0.46 eV) stronger, and a height just over 7% lower, than those on graphite, against marks of 25% and 7%. It met our marks on 6 bond lengths in graphene's holes (1.2% off on average; 4 are EXAFS fits of N-doped carbon powders) and on adatoms' sites and magnetism (5 of 6 right, but not Co's site). The search can miss a lower path or minimum. A second one, with other random starts and twice the effort, moved 5 of 58 random cases' barriers by over 0.1 eV: one down by 0.4 eV (53%), and four up by 8 to 14%. Another learned potential led DFT to a barrier over 0.1 eV lower in 2 of 27 (by 4 to 5%), and to such a deeper minimum in 1 of 28 (by 7% of its binding). Cells about twice as large moved 10 barriers by 0.05 eV on average (1.5% of their mean, but 45% of the smallest), and their binding energies by up to 7%, though the cases that depend most on the k-mesh weren't among them. In 4 cases VASP, on the same structures, differed by up to 0.02 eV in the barrier (at most 8%) and up to 0.13 eV in the binding energy (29% of that one)."], "members": [{"member": "no defect", "rev-vdW-DF2": 6.89, "r²SCAN+rVV10": 6.69, "RPBE": 6.15}, {"member": "one S vacancy in the upper face", "note": "In rev-vdW-DF2 a minimum away from the opening lies 0.19 eV deeper.", "rev-vdW-DF2": 6.14, "r²SCAN+rVV10": 6.34, "RPBE": 5.55}, {"member": "two S vacancies, one in each face and as close as they can be", "note": "In rev-vdW-DF2 a minimum with an atom of the sheet out of its place lies 0.49 eV deeper. In rev-vdW-DF2 a minimum away from the opening lies 0.26 eV deeper.", "rev-vdW-DF2": 6.11, "r²SCAN+rVV10": 6.19, "RPBE": 5.47}], "agreement": {"margin": 0.1, "all methods": {"on_each_member's_sign": {"agree": 3, "disagree": 0}, "on_each_pair's_order": {"agree": 2, "disagree": 0, "too_close_to_tell": 1}}, "r²SCAN+rVV10 against rev-vdW-DF2": {"on_each_member's_sign": {"agree": 3, "disagree": 0}, "on_each_pair's_order": {"agree": 2, "disagree": 0, "too_close_to_tell": 1}, "mean_difference": 0.0267, "mean_absolute_difference_as_percent_of_the_mean_size": 2.5, "mean_absolute_difference_in_changes_between_members_as_percent_of_their_mean_size": 51.3}, "RPBE against rev-vdW-DF2": {"on_each_member's_sign": {"agree": 3, "disagree": 0}, "on_each_pair's_order": {"agree": 2, "disagree": 0, "too_close_to_tell": 1}, "mean_difference": -0.657, "mean_absolute_difference_as_percent_of_the_mean_size": 10.3, "mean_absolute_difference_in_changes_between_members_as_percent_of_their_mean_size": 19.2}}}]}